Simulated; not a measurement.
{"formula": "FeAsS", "space_group": "P2_1/c", "property": "point defect", "of": {"defect": "Br on S's site"}, "method": {"name": "r²SCAN supercell at one k-point, searched from several starting structures in PBEsol, corrected for its size, and set against HSE06's band edges", "program": "VASP 6.6.1, with our DFT code for the band edges and the permittivity, and pydefect 0.10.1 for the correction"}, "notes": ["Charges from +1 to −1 were calculated, in a supercell of 72 atoms whose images lie 10.7 Å apart. There, at one mean-value k-point, away from Γ, VASP relaxed ten defect structures with PBEsol, and then, with r²SCAN, the best at each charge that the defect held. A relaxation stops, often at its first step in the second functional, once it is predicted to gain under 4 meV more in the first or 8 meV in the second, and that gain is counted. One that runs out of steps may have up to 50 meV left. The size correction (after Kumagai and Oba) uses a static permittivity of 29 to 33 by axis.", "Br₂ is taken as no richer than at 1000 K and 1 bar, and all else is at 0 K."], "structure": {"cell": {"a": 5.697, "b": 5.643, "c": 5.714, "beta": 111.72}, "sites": [["Fe", "4e", 0.2126, 0.0087, 0.2038], ["As", "4e", 0.3527, 0.6304, 0.1288], ["S", "4e", 0.1523, 0.1304, 0.8225]], "relaxed_in": "r²SCAN", "starting_structure": "a measured one from the Crystallography Open Database"}, "values": {"host_band_gap_eV": 1.28, "stable_charges": [1, 0, -1], "transition_levels": [{"charges": "+1/0", "above_valence_band_eV": 0.72, "below_conduction_band_eV": 0.56}, {"charges": "0/-1", "above_valence_band_eV": 1.25, "below_conduction_band_eV": 0.03}], "formation_energy_with_fermi_level_at_valence_band_top_eV": {"+1": 1.59, "0": 2.31, "-1": 3.56}, "formation_energy_with_fermi_level_in_mid_gap_eV": 2.23, "growth_for_these_energies": {"favours_the_defect": "most", "chemical_potentials_from_elements_at_0_K_eV": {"Br": -1.08, "S": -0.7}, "in_equilibrium_with": ["elemental As", "Br₂ gas at 1000 K and 1 bar", "solid FeS from the Materials Project", "solid FeAs₂ from the Materials Project"]}, "unpaired_electrons": {"+1": 0, "0": 1, "-1": 0}, "capture_of_a_carrier": {"charge_before": 0, "captures": "hole", "zero_phonon_line_eV": 0.72, "relaxation_energy_eV": 0.15, "mean_phonon_energy_meV": 37, "huang_rhys_factor": 4.1, "classical_barrier_to_nonradiative_capture_eV": 0.52, "emission_peak_if_radiative_eV": 0.56, "emission_width_at_300_K_eV": 0.23}}, "ground_state": {"method": "r²SCAN", "program": "our DFT code", "energy_above_hull_meV_per_atom": 5, "magnetic_order": "none"}, "notes_on_the_results": {"notes": ["Aligned by the mean electrostatic potential, HSE06's valence-band top lies 0.34 eV below r²SCAN's, and its conduction-band bottom 0.13 eV above r²SCAN's, whose gap is 0.81 eV with the supercell's settings. Unless it is said below, a deep level stays put while those edges move, so its depth changes by that edge's shift.", "At a charge of +1, it has 3 Fe at 2.26 to 2.29 Å and 1 As at 2.56 Å, where S had 3 Fe at 2.17 to 2.21 Å and 1 As at 2.37 Å. At a charge of 0, with one unpaired electron and 63% of the atoms' spin on two Fe, it has 3 Fe at 2.32 Å and 1 As at 2.55 Å, where S had 3 Fe at 2.17 to 2.21 Å and 1 As at 2.37 Å. At a charge of −1, it has 3 Fe at 2.34 Å and 1 As at 2.55 Å, where S had 3 Fe at 2.17 to 2.21 Å and 1 As at 2.37 Å.", "These energies put the crystal 5 meV per atom above its competing phases of other formulas, which is within the functional's error, so it is taken as level with them, which narrows the chemical potentials' range or fixes them.", "At a charge of 0 the defect can capture a hole from the valence-band top, which frees 0.72 eV. The atoms then move, by 1.1 amu^½ Å in mass-weighted distance, and give 0.15 eV to phonons, so the emission peaks at 0.56 eV. Of that relaxation, 0.02 eV is the correction for the cell's size, mostly for the ions' polarisation beyond it. The motion and its forces are only those within the cell. By the forces that set off that motion, the phonons' mean energy is 37 meV, and so the Huang–Rhys factor is 4.1. That makes the band 0.18 eV wide at half its height in the cold, and 0.23 eV at 300 K. The two states' parabolas cross 0.52 eV up, which is the classical barrier to capture without light. Any error in HSE06's gap passes into these energies. Stiff modes rule the phonons' mean energy, so the Huang–Rhys factor is a lower bound. In our tests in GaN, this method's emission peaks were 0.15 to 0.9 eV too low.", "The level (0/−1) lies inside r²SCAN's own conduction band, and would leave the gap if it moved with that edge to HSE06's. The level (0/−1) lies so near the conduction-band bottom that the charge −1 may not be stable. Only the nearest neighbours are listed, so longer bonds may be left out. HSE06 may make the gap of a non-magnetic compound of Fe far too wide, as it does pyrite's by over 1 eV, so levels may lie nearer one edge or both than is given. The edges' error also passes into the formation energies of charged states, and of those with a shallow or localised carrier.", "The remaining notes are on the crystal's structure and ground state.", "At its size, the gap in r²SCAN is typically 20 to 40% too narrow, by our tests, and can be under half the real one."], "on_the_method": {"known_error": "Twenty donors' levels were 0.15 eV from measured ones on average, but the seven deeper than 0.1 eV were 0.4 off and the worst 1.4; formation energies were 0.5 eV off for Schottky and Frenkel pairs, nearly all in halides, and a like calculation of neutral oxygen vacancies was 0.8 eV off."}}, "run_times": {"this_property": ["Our DFT code, r²SCAN single point (12 atoms, 48 k-points): 8 s on 4 vCPUs (AMD EPYC).", "Our DFT code, HSE06 single point with band energies (12 atoms, 96 k-points, bands at 7 k-points): 3.3 min on 16 vCPUs (AMD EPYC).", "Our DFT code, HSE06 single point (12 atoms, 96 k-points): 1.8 min on 16 vCPUs (AMD EPYC).", "Our DFT code, r²SCAN single point with band energies (12 atoms, 5×5×5 k-mesh, bands at 4 k-points): 16 s on 4 vCPUs (AMD EPYC).", "Our DFT code, r²SCAN DFPT Γ-point phonons, permittivity and Born charges with their ground state (12 atoms, 150 k-points, further k-points of its own for the field's response): 57 s on 16 vCPUs (AMD EPYC).", "pydefect, finite-size charge corrections, 12 runs: 2 to 3 s each on 4 vCPUs (AMD EPYC), summing to 29 s.", "Its runs, timed or not, include those on the perfect crystal, and any on an element, but not those behind its hull of competing phases."]}}